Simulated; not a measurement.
{"material": "amorphous SiO₂", "defect": "Os in place of Si", "method": "These results are calculated by density functional theory, in the hybrid HSE06 unless a key names another functional. The film is modelled by 6 periodic cells, with no surface, which were chosen from 12 for a low energy, a wide gap and few dangling bonds. First the learned potential PET-MAD-S 1.6 quenched them from the melt at about 80 K/ps, with springs to keep hot anions from pairing. r²SCAN then aged each by keeping whichever of over 100 local disturbances lowered it, and r²SCAN+rVV10 relaxed it to zero stress. Plain r²SCAN then relaxed its atoms once more. Each site is a random Si atom of a cell. The film only relaxes about the defect, and isn't melted or annealed with it, so an impurity that was there during growth may be bonded otherwise. Our plane-wave PAW DFT code relaxed each charge at fixed volume and spin, first in r²SCAN (500 eV) from distorted starts and from the neighbouring charges' structures, and then in HSE06 (450 eV) from the best of those, at the k-point (¼, ¼, ¼), with Γ too for the band edges. Spin–orbit coupling and zero-point motion are left out. Charged cells have Kumagai and Oba's correction, and vertical levels that of Gake et al., both in our own code, with the film's dielectric constants from perturbation theory in r²SCAN, at Γ in one to three of its cells.", "known_error": "In our tests, mostly on vacancies, H and main-group guests in oxides and nitrides, a site's thermodynamic level in HSE06 moved by 0.05 eV in VASP at the same structures (root mean square), by 0.2 in a cell four times as large, and by 0.2 with 60% more starts, which moved a mean of six sites by 0.1. Most hardly moved, and a few by 1 eV or more. Those starts moved HSE06's vertical levels by 0.4 eV, and formation energies in both HSE06 and r²SCAN by 0.2, apart from two sites in Si₃N₄. Where we compared them, HSE06's gaps of such cells lay from about 1.5 eV under measured ones (SiO₂ and AlN) to about 1 over (Nb₂O₅), so whether a level near an edge is in a real film's gap isn't settled.", "check_against_measurements": "In HSE06, eleven vertical levels in amorphous oxides were 0.9 eV from measured absorption, photoemission and detrapping energies (root mean square), which misses our bar of 0.6, though an absorption also has the attraction that these leave out. The error in a change was 1.2 eV, against 2.1 for predicting none. HSE06's thermodynamic levels in two silicate glasses failed against redox potentials in melts: under 80% of pairs were in order, and changes were worse than predicting none. A melt compensates each charge and these cells don't, and the errors follow the defect's charge, by about 1 eV for each unit.", "warnings": ["Some of these results are doubtful; see the notes after them."], "definitions": "A level is the Fermi level at which two relaxed charges are equal in energy, whatever barrier lies between them. A vertical level keeps the atoms of its first charge, and has no attraction between electron and hole. Each method's edges are its own highest filled and lowest empty levels of the same cell with nothing added. They can be tail states, and they and the film's own traps can lie on the miscoordinated atoms that a fast quench leaves. U is the level at which a charge gains an electron less that at which it loses one. It is given only at sites where every carrier is on or beside the defect, and the spin on the Os changes in both steps with no bond between anions made or broken, so its mean needn't be the difference of the mean levels. A carrier counts as spread if under about half of it lies in a sphere of 15 atoms' volume. So small a cell can't hold a shallow, hydrogen-like state. A state with no unpaired electron is spin-restricted. Each method has its own state of each charge, which is the lowest that it found, except that one with a spread carrier has to be 0.7 eV lower to count, and one with a carrier trapped elsewhere 0.5 eV. Charges that weren't tried can be lower, as the film itself can trap further carriers. A bond is any contact within 0.45 Å of the covalent radii's sum that no third atom bridges at over 80°. Formation energies have the Fermi level at the method's own valence edge, and exchange atoms with hcp Os and Si. They leave out what the glass itself gained, where undoing the defect shows a gain. If the Os held all the change, its formal valence would be the charge plus 4. An atom's spin or share is that in its Voronoi cell.", "charges_tried": ["+2", "+1", "0", "−1", "−2"], "site": "5 of 6", "place_angstrom": [2.16, 7.78, 2.51], "bonds_of_the_Si_that_was_there_in_r2scan": "O at 1.61, O at 1.61, O at 1.62, O at 1.64 Å", "the_host_cells_atoms_by_number_of_bonds_in_r2scan": {"O": {"2": 72}, "Si": {"4": 36}}, "structure_before_relaxing_made_from_the_r2scan_host": {"lattice_angstrom": [[11.877, -0.06, -0.297], [-0.068, 11.385, -0.465], [-0.317, -0.476, 11.243]], "positions_angstrom": {"O1": [5.76, 6.25, 10.24], "O2": [6.48, -0.36, 7.38], "O3": [9.84, 4.15, 0.96], "O4": [4.8, 6.81, 7.69], "O5": [5.25, 3.54, -0.12], "O6": [11.4, 9.49, 7.95], "O7": [1.22, 1.02, 10.57], "O8": [0.94, 4.47, 8.99], "O9": [3.06, 2.71, 9.34], "O10": [4.76, 6.53, 3.7], "O11": [6.75, 5.13, 1.15], "O12": [8.39, 1.08, 6.36], "O13": [3.46, 5.29, 9.33], "O14": [11.2, 0.19, 5.59], "O15": [4.84, 10.05, 8.8], "O16": [8.43, 9.53, -0.23], "O17": [0.31, 7.93, 6.27], "O18": [10.52, 5.15, 7.31], "O19": [1.69, 4.62, 3.09], "O20": [1.73, 10.85, 5.32], "O21": [11.64, 9.66, 3.37], "O22": [7.74, 4.56, 10.16], "O23": [7.79, 10.16, 4.8], "O24": [3.38, 1.71, 6.04], "O25": [1.14, 8.69, 1.66], "O26": [3.09, -0.08, 7.99], "O27": [7.16, 10.96, 9.42], "O28": [11.54, 10.78, 1.01], "O29": [11.13, 3.67, 3.34], "O30": [5.88, 9.14, 3.41], "O31": [1.48, 3.14, 5.09], "O32": [8.21, 7.13, 0.59], "O33": [2.55, 6.49, 1.58], "O34": [5.38, 1.32, 9.15], "O35": [4.0, 4.14, 4.92], "O36": [0.9, 0.68, 3.74], "O37": [10.39, 8.42, 1.27], "O38": [9.08, 2.22, 2.79], "O39": [0.43, 2.06, 1.6], "O40": [10.5, 5.2, 9.89], "O41": [5.85, 4.47, 8.34], "O42": [8.43, 3.48, 5.41], "O43": [0.14, 6.98, 8.76], "O44": [8.76, 6.06, 5.4], "O45": [2.18, 11.55, 1.0], "O46": [9.72, 10.61, 9.69], "O47": [0.37, 5.49, 5.24], "O48": [2.37, 10.06, 9.78], "O49": [11.27, 2.87, 10.47], "O50": [2.61, 6.65, 6.09], "O51": [4.87, 4.12, 2.52], "O52": [2.78, 4.05, 7.15], "O53": [8.74, 4.79, 3.16], "O54": [9.83, 7.63, 7.18], "O55": [2.08, 3.88, 0.6], "O56": [8.58, 0.67, 0.89], "O57": [3.46, 8.61, 2.96], "O58": [8.94, 10.24, 7.17], "O59": [8.21, 9.15, 2.38], "O60": [2.93, 8.65, 7.65], "O61": [7.23, 0.16, 3.11], "O62": [4.5, 8.36, 5.51], "O63": [6.49, 4.88, 4.53], "O64": [12.04, 5.45, 0.88], "O65": [10.86, 0.6, 8.24], "O66": [10.53, 2.55, 6.63], "O67": [8.22, 3.13, 7.99], "O68": [8.02, 5.79, 7.86], "O69": [1.38, 7.4, 3.87], "O70": [1.12, 1.52, 7.31], "O71": [4.06, 1.26, -0.15], "O72": [6.72, 2.42, 1.75], "Si73": [2.38, 0.64, 6.76], "Si74": [1.17, 6.89, 5.38], "Si75": [8.08, 4.83, 4.62], "Si76": [5.0, 4.93, 3.92], "Si77": [8.91, 2.57, 6.63], "Si78": [0.38, 11.02, 4.43], "Si79": [1.68, 5.13, 1.58], "Si80": [2.34, -0.01, 11.17], "Si81": [4.96, 5.73, 8.9], "Si82": [11.41, 1.22, 6.86], "Si83": [0.97, 2.71, 0.21], "Si84": [0.64, 4.23, 4.26], "Si85": [2.52, 4.12, 8.73], "Si86": [3.27, 9.99, 8.44], "Si87": [7.87, 1.35, 2.16], "Si88": [11.62, 9.34, 1.76], "Si89": [11.41, 7.98, 7.39], "Si90": [5.91, 3.77, 1.33], "Si91": [10.19, 10.55, 8.15], "Si92": [8.62, 11.03, -0.79], "Si93": [7.47, 4.44, 8.57], "Si94": [5.99, -0.18, 8.91], "Si95": [4.7, 8.15, 3.91], "Si96": [9.28, 6.15, 6.92], "Si97": [3.75, 7.59, 6.74], "Si98": [-0.37, 5.43, 8.9], "Si99": [9.73, 3.69, 2.53], "Si100": [0.83, 0.6, 2.14], "Si101": [4.27, 1.99, 10.14], "Si102": [7.25, 6.03, -0.09], "Si103": [7.87, 10.96, 6.2], "Si104": [8.8, 8.56, 1.0], "Si105": [10.65, 4.21, 11.17], "Si106": [7.23, 10.04, 3.3], "Si107": [2.95, 3.27, 5.77], "Os108": [2.16, 7.78, 2.51]}}, "gap_in_hse06_ev": 7.45, "gap_in_r2scan_ev": 6.3, "levels": [{"charges": "+2/+1", "above_valence_edge_in_hse06_ev": 0.6, "below_conduction_edge_in_hse06_ev": 6.85, "above_valence_edge_in_r2scan_ev": 0.02}, {"charges": "+1/0", "above_valence_edge_in_hse06_ev": 3.06, "below_conduction_edge_in_hse06_ev": 4.39, "above_valence_edge_in_r2scan_ev": 2.41}, {"charges": "0/−1", "above_valence_edge_in_hse06_ev": 4.83, "below_conduction_edge_in_hse06_ev": 2.62, "above_valence_edge_in_r2scan_ev": 3.95}, {"charges": "−1/−2", "above_valence_edge_in_hse06_ev": 6.6, "below_conduction_edge_in_hse06_ev": 0.85, "above_valence_edge_in_r2scan_ev": 5.69}], "vertical_levels": [{"from_charge": "+2", "to_charge": "+1", "above_valence_edge_in_hse06_ev": 1.91, "below_conduction_edge_in_hse06_ev": 5.54}, {"from_charge": "+1", "to_charge": "+2", "above_valence_edge_in_hse06_ev": -0.66, "below_conduction_edge_in_hse06_ev": 8.11, "notes_on_hse06": ["Here it lies within the valence band."]}, {"from_charge": "+1", "to_charge": "0", "above_valence_edge_in_hse06_ev": 4.07, "below_conduction_edge_in_hse06_ev": 3.38}, {"from_charge": "0", "to_charge": "+1", "above_valence_edge_in_hse06_ev": 2.08, "below_conduction_edge_in_hse06_ev": 5.37}, {"from_charge": "0", "to_charge": "−1", "above_valence_edge_in_hse06_ev": 6.41, "below_conduction_edge_in_hse06_ev": 1.04}, {"from_charge": "−1", "to_charge": "0", "above_valence_edge_in_hse06_ev": 3.25, "below_conduction_edge_in_hse06_ev": 4.2}, {"from_charge": "−1", "to_charge": "−2", "above_valence_edge_in_hse06_ev": 8.55, "below_conduction_edge_in_hse06_ev": -1.1, "notes_on_hse06": ["Here it lies within the conduction band."]}, {"from_charge": "−2", "to_charge": "−1", "above_valence_edge_in_hse06_ev": 4.75, "below_conduction_edge_in_hse06_ev": 2.7}], "u_by_charge_in_hse06_ev": {"+1": 2.46, "0": 1.77, "−1": 1.76}, "states_in_hse06": [{"charge": "+2", "unpaired_electrons": 2, "carriers": "on or beside the defect", "lowest_of_the_charges_tried_at_fermi_levels": "below 0.60 eV", "formation_energy_in_r2scan_ev": 6.37, "correction_included_in_hse06_ev": 1.96, "bonds_of_the_added_Os": "O at 1.79, O at 1.80, O at 1.84, O at 1.86, O at 2.17, O at 2.23 Å", "atoms_with_most_spin": [{"atom": "Os108", "spin": 1.2}, {"atom": "O25", "spin": 0.32, "from_the_added_atom_angstrom": 1.8, "bonds": "Si at 1.68, Os at 1.84 Å"}, {"atom": "O69", "spin": 0.15, "from_the_added_atom_angstrom": 1.8, "bonds": "Si at 1.67, Os at 1.79 Å"}, {"atom": "O33", "spin": 0.12, "from_the_added_atom_angstrom": 1.9, "bonds": "Si at 1.67, Os at 1.86 Å"}], "other_minima": [{"uncorrected_energy_over_this_in_hse06_ev": 0.39, "unpaired_electrons": 0}], "unpaired_electrons_tried_in_either_method": [0, 2, 4], "starts": {"HSE06": 2, "r²SCAN": 17}, "largest_force_ev_per_angstrom": 0.026, "relaxed_positions_of_atoms_that_moved_over_0.15_angstrom": {"O4": [4.92, 6.91, 7.79], "O7": [1.15, 0.86, 10.54], "O10": [4.38, 6.55, 3.56], "O12": [8.26, 1.11, 6.25], "O13": [3.44, 5.28, 9.18], "O16": [8.72, 9.53, -0.21], "O17": [0.35, 7.89, 6.53], "O19": [1.58, 5.21, 3.01], "O21": [11.73, 9.42, 3.46], "O25": [1.1, 8.06, 1.86], "O28": [11.75, 10.29, 0.99], "O29": [11.24, 3.8, 3.19], "O31": [1.68, 3.26, 4.7], "O33": [2.82, 6.14, 1.26], "O35": [4.14, 4.17, 4.99], "O36": [0.85, 0.47, 3.68], "O37": [10.38, 8.12, 1.42], "O39": [0.14, 1.63, 1.51], "O40": [10.38, 5.02, 9.76], "O42": [8.16, 3.58, 5.41], "O43": [0.04, 6.99, 8.97], "O46": [9.72, 10.85, 9.68], "O49": [11.2, 2.72, 10.47], "O50": [2.7, 6.54, 6.35], "O52": [2.64, 3.93, 7.07], "O55": [1.92, 3.46, 0.86], "O60": [2.98, 8.74, 7.52], "O63": [6.47, 5.31, 4.37], "O64": [12.13, 5.4, 0.55], "O66": [10.41, 2.52, 6.39], "O69": [1.64, 7.51, 4.28], "O70": [1.04, 1.59, 7.04], "Si74": [1.24, 6.83, 5.75], "Si77": [8.78, 2.6, 6.53], "Si79": [1.66, 4.95, 1.37], "Si82": [11.33, 1.23, 6.68], "Si83": [0.77, 2.41, 0.24], "Si84": [0.68, 4.39, 4.19], "Si88": [11.65, 8.97, 1.89], "Si89": [11.35, 8.02, 7.6], "Si100": [0.81, 0.29, 2.1], "Si105": [10.61, 4.11, 11.05], "Os108": [2.49, 7.23, 2.73]}}, {"charge": "+1", "unpaired_electrons": 3, "carriers": "on or beside the defect", "lowest_of_the_charges_tried_at_fermi_levels": "above 0.60 eV and below 3.06 eV", "formation_energy_in_r2scan_ev": 6.39, "correction_included_in_hse06_ev": 0.56, "bonds_of_the_added_Os": "O at 1.85, O at 1.87, O at 1.88, O at 1.96, O at 2.14, O at 2.18 Å", "atoms_with_most_spin": [{"atom": "Os108", "spin": 1.94}, {"atom": "O25", "spin": 0.25, "from_the_added_atom_angstrom": 1.8, "bonds": "Si at 1.64, Os at 1.85 Å"}, {"atom": "O69", "spin": 0.24, "from_the_added_atom_angstrom": 1.9, "bonds": "Si at 1.61, Os at 1.88 Å"}, {"atom": "O33", "spin": 0.21, "from_the_added_atom_angstrom": 2.0, "bonds": "Si at 1.62, Os at 1.96 Å"}], "other_minima": [{"uncorrected_energy_over_this_in_hse06_ev": 0.37, "unpaired_electrons": 1}], "unpaired_electrons_tried_in_either_method": [1, 3], "starts": {"HSE06": 2, "r²SCAN": 14}, "largest_force_ev_per_angstrom": 0.04, "relaxed_positions_of_atoms_that_moved_over_0.15_angstrom": {"O4": [4.93, 6.92, 7.79], "O6": [11.34, 9.53, 8.13], "O7": [1.14, 0.83, 10.53], "O10": [4.38, 6.52, 3.55], "O13": [3.44, 5.28, 9.17], "O16": [8.69, 9.53, -0.23], "O17": [0.36, 7.91, 6.57], "O19": [1.59, 5.21, 2.96], "O21": [11.66, 9.41, 3.47], "O24": [3.31, 1.67, 5.87], "O25": [1.01, 7.94, 1.91], "O28": [11.77, 10.23, 1.0], "O29": [11.22, 3.84, 3.2], "O31": [1.63, 3.31, 4.71], "O32": [8.05, 7.19, 0.62], "O33": [2.85, 6.09, 1.12], "O36": [0.87, 0.43, 3.68], "O37": [10.33, 8.12, 1.44], "O39": [0.14, 1.58, 1.51], "O40": [10.36, 4.97, 9.74], "O42": [8.18, 3.59, 5.43], "O43": [0.0, 6.97, 9.0], "O46": [9.71, 10.86, 9.7], "O47": [0.46, 5.63, 5.25], "O49": [11.16, 2.66, 10.48], "O50": [2.68, 6.52, 6.42], "O52": [2.64, 3.9, 7.08], "O55": [1.91, 3.43, 0.84], "O57": [3.56, 8.66, 2.82], "O60": [3.02, 8.77, 7.48], "O62": [4.6, 8.2, 5.48], "O63": [6.46, 5.28, 4.39], "O64": [12.14, 5.36, 0.51], "O66": [10.42, 2.53, 6.42], "O69": [1.8, 7.72, 4.39], "O70": [1.04, 1.59, 7.06], "Si74": [1.29, 6.94, 5.71], "Si78": [0.34, 10.85, 4.43], "Si79": [1.71, 4.96, 1.29], "Si82": [11.33, 1.22, 6.69], "Si83": [0.76, 2.38, 0.25], "Si84": [0.68, 4.47, 4.16], "Si88": [11.64, 8.91, 1.91], "Si89": [11.35, 8.01, 7.62], "Si100": [0.82, 0.23, 2.09], "Si105": [10.61, 4.07, 11.05], "Os108": [2.47, 7.15, 2.72]}}, {"charge": "0", "unpaired_electrons": 2, "carriers": "on or beside the defect", "lowest_of_the_charges_tried_at_fermi_levels": "above 3.06 eV and below 4.83 eV", "formation_energy_in_r2scan_ev": 8.8, "bonds_of_the_added_Os": "O at 1.91, O at 1.93, O at 1.93, O at 1.99, O at 2.16, O at 2.21 Å", "atoms_with_most_spin": [{"atom": "Os108", "spin": 1.42}, {"atom": "O69", "spin": 0.19, "from_the_added_atom_angstrom": 1.9, "bonds": "Si at 1.59, Os at 1.91 Å"}, {"atom": "O33", "spin": 0.17, "from_the_added_atom_angstrom": 2.0, "bonds": "Si at 1.60, Os at 1.99 Å"}], "other_minima": [{"uncorrected_energy_over_this_in_hse06_ev": 0.24, "unpaired_electrons": 2}, {"uncorrected_energy_over_this_in_hse06_ev": 0.45, "unpaired_electrons": 0}, {"uncorrected_energy_over_this_in_hse06_ev": 0.56, "unpaired_electrons": 4}], "unpaired_electrons_tried_in_either_method": [0, 2, 4], "starts": {"HSE06": 4, "r²SCAN": 15}, "largest_force_ev_per_angstrom": 0.022, "relaxed_positions_of_atoms_that_moved_over_0.15_angstrom": {"O1": [5.63, 6.19, 10.31], "O4": [4.93, 6.91, 7.79], "O6": [11.35, 9.49, 8.15], "O7": [1.14, 0.81, 10.54], "O10": [4.46, 6.52, 3.57], "O13": [3.43, 5.26, 9.16], "O16": [8.66, 9.52, -0.25], "O17": [0.39, 7.88, 6.59], "O19": [1.49, 5.14, 2.92], "O21": [11.63, 9.4, 3.47], "O24": [3.31, 1.65, 5.84], "O25": [0.94, 7.82, 1.97], "O28": [11.78, 10.17, 1.0], "O31": [1.61, 3.29, 4.73], "O32": [7.99, 7.22, 0.64], "O33": [2.92, 6.0, 1.14], "O36": [0.89, 0.39, 3.68], "O37": [10.29, 8.13, 1.43], "O39": [0.13, 1.52, 1.51], "O40": [10.33, 4.89, 9.69], "O42": [8.26, 3.59, 5.44], "O43": [-0.02, 6.94, 9.01], "O45": [2.22, 11.39, 0.95], "O46": [9.72, 10.85, 9.71], "O47": [0.48, 5.62, 5.25], "O49": [11.14, 2.6, 10.49], "O50": [2.69, 6.5, 6.45], "O52": [2.66, 3.87, 7.08], "O55": [1.89, 3.4, 0.85], "O57": [3.59, 8.69, 2.82], "O59": [8.24, 9.3, 2.34], "O60": [3.03, 8.75, 7.49], "O61": [7.25, 0.26, 3.24], "O62": [4.62, 8.2, 5.49], "O63": [6.47, 5.21, 4.44], "O64": [12.18, 5.35, 0.39], "O66": [10.46, 2.52, 6.47], "O69": [1.85, 7.74, 4.42], "O70": [1.06, 1.56, 7.08], "Si74": [1.32, 6.94, 5.69], "Si78": [0.34, 10.81, 4.42], "Si79": [1.71, 4.95, 1.28], "Si82": [11.36, 1.2, 6.7], "Si83": [0.76, 2.34, 0.27], "Si84": [0.66, 4.45, 4.16], "Si88": [11.67, 8.82, 1.92], "Si89": [11.36, 7.98, 7.62], "Si100": [0.82, 0.18, 2.1], "Si105": [10.63, 4.04, 11.02], "Os108": [2.53, 7.08, 2.77]}}, {"charge": "−1", "unpaired_electrons": 3, "carriers": "on or beside the defect", "lowest_of_the_charges_tried_at_fermi_levels": "above 4.83 eV and below 6.60 eV", "formation_energy_in_r2scan_ev": 12.75, "correction_included_in_hse06_ev": 0.28, "bonds_of_the_added_Os": "O at 1.89, O at 1.93, O at 1.95, O at 1.99 Å", "atoms_with_most_spin": [{"atom": "Os108", "spin": 2.26}, {"atom": "O25", "spin": 0.18, "from_the_added_atom_angstrom": 1.9, "bonds": "Si at 1.59, Os at 1.93 Å"}, {"atom": "O57", "spin": 0.18, "from_the_added_atom_angstrom": 1.9, "bonds": "Si at 1.58, Os at 1.89 Å"}, {"atom": "O33", "spin": 0.17, "from_the_added_atom_angstrom": 2.0, "bonds": "Si at 1.59, Os at 1.99 Å"}], "unpaired_electrons_tried_in_either_method": [1, 3, 5], "starts": {"HSE06": 1, "r²SCAN": 27}, "largest_force_ev_per_angstrom": 0.029, "relaxed_positions_of_atoms_that_moved_over_0.15_angstrom": {"O2": [6.57, -0.25, 7.27], "O3": [9.8, 3.98, 0.88], "O6": [11.31, 9.35, 8.19], "O7": [1.36, 0.84, 10.61], "O8": [0.88, 4.38, 8.87], "O10": [5.31, 6.46, 4.08], "O14": [11.2, 0.36, 5.62], "O15": [4.97, 10.14, 8.66], "O16": [7.95, 9.66, -0.38], "O17": [0.2, 7.9, 6.43], "O19": [1.8, 4.65, 2.87], "O20": [1.61, 10.83, 5.43], "O21": [11.37, 9.82, 3.4], "O23": [8.01, 10.24, 4.74], "O25": [0.21, 7.87, 2.03], "O27": [7.18, 11.32, 9.34], "O28": [12.05, 10.46, 0.99], "O29": [11.24, 3.73, 3.2], "O30": [5.82, 9.35, 3.83], "O31": [1.49, 3.39, 5.04], "O32": [8.16, 7.23, 0.45], "O33": [2.5, 6.44, 0.99], "O34": [5.34, 1.44, 8.99], "O37": [9.96, 9.06, 1.17], "O39": [0.54, 1.83, 1.6], "O40": [10.39, 4.84, 9.73], "O42": [8.82, 3.55, 5.43], "O43": [-0.02, 6.85, 8.88], "O45": [2.52, 11.58, 1.1], "O47": [0.43, 5.82, 4.82], "O48": [2.63, 10.02, 9.87], "O49": [11.26, 2.57, 10.46], "O50": [2.49, 6.62, 6.22], "O55": [2.08, 3.72, 0.48], "O57": [3.9, 8.12, 2.8], "O59": [7.7, 9.14, 2.24], "O63": [6.64, 4.39, 4.5], "O64": [12.01, 5.22, 0.7], "O65": [11.0, 0.45, 8.33], "O66": [10.59, 2.55, 6.99], "O69": [1.63, 8.21, 4.28], "O71": [4.23, 1.29, -0.18], "Si74": [1.18, 7.14, 5.38], "Si76": [5.18, 4.85, 4.0], "Si79": [1.71, 5.09, 1.31], "Si80": [2.57, -0.04, 11.23], "Si83": [1.01, 2.51, 0.21], "Si84": [0.74, 4.42, 4.05], "Si88": [11.4, 9.24, 1.85], "Si89": [11.3, 7.89, 7.53], "Si92": [8.45, 11.13, -0.82], "Si94": [6.03, -0.02, 8.78], "Si95": [4.86, 8.05, 4.05], "Si98": [-0.46, 5.29, 8.82], "Si100": [1.09, 0.43, 2.19], "Si104": [8.44, 8.76, 0.87], "Si105": [10.63, 3.94, 11.06]}}, {"charge": "−2", "unpaired_electrons": 2, "carriers": "on or beside the defect", "lowest_of_the_charges_tried_at_fermi_levels": "above 6.60 eV", "formation_energy_in_r2scan_ev": 18.43, "correction_included_in_hse06_ev": 1.35, "bonds_of_the_added_Os": "O at 1.90, O at 1.92, O at 2.05, O at 2.10 Å", "atoms_with_most_spin": [{"atom": "Os108", "spin": 1.54}, {"atom": "O25", "spin": 0.19, "from_the_added_atom_angstrom": 1.9, "bonds": "Si at 1.61, Os at 1.92 Å"}, {"atom": "O57", "spin": 0.17, "from_the_added_atom_angstrom": 1.9, "bonds": "Si at 1.56, Os at 1.90 Å"}], "unpaired_electrons_tried_in_either_method": [0, 2, 4], "starts": {"HSE06": 1, "r²SCAN": 21}, "largest_force_ev_per_angstrom": 0.016, "relaxed_positions_of_atoms_that_moved_over_0.15_angstrom": {"O2": [6.54, -0.27, 7.27], "O4": [4.65, 6.74, 7.69], "O6": [11.29, 9.33, 8.2], "O7": [1.45, 0.94, 10.76], "O10": [5.07, 6.55, 3.73], "O14": [11.36, -0.03, 5.69], "O15": [5.0, 10.2, 8.72], "O16": [7.77, 9.73, -0.41], "O17": [0.32, 7.8, 6.59], "O20": [1.8, 10.84, 5.56], "O21": [11.05, 10.08, 3.12], "O24": [3.27, 1.86, 6.0], "O25": [-0.07, 7.91, 2.11], "O26": [3.21, 0.11, 8.05], "O27": [7.21, 11.42, 9.31], "O28": [12.18, 10.45, 0.83], "O29": [11.13, 3.83, 3.33], "O30": [5.8, 9.28, 3.45], "O31": [1.37, 3.51, 5.19], "O32": [8.18, 7.26, 0.35], "O33": [2.43, 6.63, 1.37], "O34": [5.39, 1.52, 8.96], "O36": [1.32, 0.16, 3.83], "O37": [9.99, 9.2, 0.73], "O39": [0.86, 1.8, 1.88], "O40": [10.4, 4.7, 9.79], "O42": [8.63, 3.51, 5.43], "O43": [-0.08, 6.81, 9.02], "O45": [2.7, 11.44, 1.08], "O46": [9.56, 10.52, 9.72], "O47": [0.3, 5.95, 4.91], "O48": [2.61, 10.06, 9.78], "O49": [11.33, 2.51, 10.78], "O50": [2.59, 6.94, 5.87], "O57": [3.42, 8.52, 3.32], "O59": [7.95, 9.13, 2.22], "O60": [3.07, 8.8, 7.59], "O62": [4.81, 8.31, 5.64], "O63": [6.5, 4.68, 4.64], "O64": [12.0, 5.32, 0.76], "O65": [10.94, 0.45, 8.3], "O66": [10.55, 2.38, 6.72], "O68": [7.97, 5.67, 7.78], "O69": [0.95, 8.89, 4.49], "O71": [4.32, 1.27, -0.22], "Si74": [1.12, 7.37, 5.2], "Si78": [0.47, 10.58, 4.48], "Si80": [2.64, -0.05, 11.23], "Si82": [11.47, 1.05, 6.89], "Si83": [1.16, 2.56, 0.48], "Si84": [0.62, 4.55, 4.19], "Si86": [3.42, 10.12, 8.39], "Si88": [11.28, 9.37, 1.69], "Si89": [11.32, 7.85, 7.6], "Si92": [8.43, 11.15, -0.85], "Si94": [6.04, 0.04, 8.77], "Si98": [-0.47, 5.24, 8.91], "Si100": [1.3, 0.26, 2.25], "Si104": [8.46, 8.79, 0.73], "Si105": [10.67, 3.93, 11.19], "Si107": [2.87, 3.43, 5.77], "Os108": [1.71, 7.87, 2.83]}}], "notes_on_the_results": {"warnings": ["HSE06 often shares a hole between two O in silica, as at five of our six sites of Al there, where spin resonance finds it on one."]}}